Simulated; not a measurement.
{"formula": "KInS2", "space_group": "R-3m", "property": "orbital make-up of the electronic states", "method": {"name": "r²SCAN, with Löwdin's projections of the states", "program": "our DFT code", "known_error": "In our tests on 61 crystals, our DFT code and VASP agreed within 0.05 eV on a centre and 1 point on a share nine times in ten, but another choice of orbitals often changes a share by 10 to 60% of itself, and typically moves a centre by 0.1 eV, or by 0.3 for an early metal's d and 0.7 for a metal's p."}, "notes": ["Our DFT code projects the states on free atoms' orbitals, made orthogonal by Löwdin's method, and our own script averages over energy, so counts and shares are approximate.", "A shell's centre is the mean energy of the middle 80% of its filled states, over all its element's atoms, and its marks are the means around their 10% and 90% points. Its count includes its share of the bonds, so a formally empty shell has one too.", "Energies are from the valence-band top, and states are counted down to −17 eV. A shell may have gaps between its marks, so its centre is a mean and needn't be a level. Weight in a distant band can pull a mark far out, and the centre too.", "The shares of the highest filled and the lowest empty state are means over any states that are degenerate with them. Those within 0.3 eV can differ, since a flatter band nearby can outweigh that state.", "The rest of the states lies in shells that aren't named, such as most elements' outer s, or in no orbital, as between the atoms. At the lowest empty state it is so large that the named shells are a poor description. Most metals' empty p shells aren't projected on, so their neighbours' counts and shares take in part of that weight.", "These states are calculated without spin–orbit coupling, which would split In 5p.", "The remaining notes are on the crystal's structure and ground state.", "The gap in r²SCAN is typically 20 to 30% too narrow, by our tests."], "caution": "The crystal's structure or ground state is in some doubt; see the notes after the results.", "values": {"filled_shells": {"K 3p": {"electrons_per_atom": 6.0, "centre_eV": -13.02, "lower_mark_eV": -13.2, "upper_mark_eV": -12.7}, "In 5s": {"electrons_per_atom": 0.9, "centre_eV": -5.19, "lower_mark_eV": -11.6, "upper_mark_eV": -3.7}, "In 5p": {"electrons_per_atom": 1.5, "centre_eV": null, "lower_mark_eV": null, "upper_mark_eV": -1.3}, "S 3p": {"electrons_per_atom": 4.9, "centre_eV": -1.47, "lower_mark_eV": -4.0, "upper_mark_eV": -0.3}}, "shares_within_0.3_eV_of_the_valence_band_top_percent": {"S 3p": 97, "In 5p": 1, "the rest": 3}, "shares_within_0.3_eV_of_the_conduction_band_bottom_percent": {"In 5s": 44, "S 3p": 29, "the rest": 27}, "shares_of_the_highest_filled_state_percent": {"S 3p": 98, "the rest": 2}, "shares_of_the_lowest_empty_state_percent": {"In 5s": 25, "S 3p": 9, "the rest": 66}}, "structure": {"cell": {"a": 3.9, "c": 21.848}, "sites": [["K", "3a", 0, 0, 0], ["In", "3b", 0, 0, 0.5], ["S", "6c", 0, 0, 0.232]], "relaxed_in": "r²SCAN", "starting_structure": "a calculated one from the Materials Cloud three-dimensional crystals database, as copied in the data set Massive Atomic Diversity"}, "ground_state": {"method": "r²SCAN", "program": "our DFT code", "energy_above_hull_meV_per_atom": 34, "magnetic_order": "none"}, "notes_on_the_results": {"notes": ["Part of In 5p lies far down, among the s bands, which pull its lower mark down to −12.1 eV, and can pull its centre too, which comes out at −5.28 eV, so neither is given as a value.", "The highest energy at which K 3p holds most of the states is −12.82 eV, and the next band begins 0.10 eV above that.", "The remaining notes are on the crystal's structure and ground state.", "The crystal lies 34 meV per atom above another structure of this formula, a measured one (COD 8104474) in space group C2/c."]}, "run_times": {"this_property": ["Our DFT code, r²SCAN single point with density of states (4 atoms, 8×8×8 k-mesh, 17×17×17 k-mesh for the density of states): 6 s on 16 vCPUs (AMD EPYC)."]}}